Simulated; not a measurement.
{"formula": "CrPaO5", "space_group": "C2", "property": "electric field gradients and quadrupole couplings", "method": {"name": "r²SCAN", "program": "dft", "known_error": "In our tests on 74 crystals, none a known magnet or with a U, 83 quadrupole couplings lay typically 10% from the measured ones, but small ones can be far off, and in four salts with nearly degenerate d orbitals Fe's Mössbauer splittings were mostly 1.6 to 3 times too large."}, "notes": ["The gradients are for atoms at rest. Vzz is the tensor's principal value of largest size. A coupling is the size of eQVzz/h, for the isotope's tabulated quadrupole moment Q (Stone, IAEA, INDC(NDS)-0833, 2021). A site's number counts its element's sites in the structure's order.", "Spin–orbit coupling is left out, which can move the gradients at and beside Pa. In our tests it moved some heavy elements' by next to nothing, and Bi's in Bi₂Se₃ by over half.", "The gradients are those of the magnetic state, whose order, uneven filling of the orbitals or slight distortion can give a site a gradient or an asymmetry that the structure's symmetry forbids. Where it makes a site's atoms differ, the largest is given. An NQR line leaves out the hyperfine field of that order, which would split it.", "The remaining notes are on the crystal's structure and ground state.", "Few compounds of Pa have been made, so a missing competing phase is likelier than usual.", "r²SCAN can choose the wrong magnetic order, or give one to a crystal that really has none."], "caution": "Some of these results are doubtful; see the notes after them.", "values": {"sites": {"Cr": {"Vzz_1e21_V_per_m2": 1.92, "asymmetry": 0.85, "isotope": "53Cr", "quadrupole_coupling_size_MHz": 6.97, "highest_NQR_line_MHz": 3.88}, "Pa1": {"Vzz_1e21_V_per_m2": null}, "Pa2": {"Vzz_1e21_V_per_m2": null}, "O1": {"Vzz_1e21_V_per_m2": 6.12, "asymmetry": 0.52, "Vzz_axis": "along c", "isotope": "17O", "quadrupole_coupling_size_MHz": 3.79, "highest_NQR_line_MHz": 1.09}, "O2": {"Vzz_1e21_V_per_m2": 6.31, "asymmetry": 0.58, "Vzz_axis": "along c", "isotope": "17O", "quadrupole_coupling_size_MHz": 3.91, "highest_NQR_line_MHz": 1.11}, "O3": {"Vzz_1e21_V_per_m2": 4.59, "asymmetry": 0.05, "Vzz_axis": "towards a neighbouring Cr", "isotope": "17O", "quadrupole_coupling_size_MHz": 2.84, "highest_NQR_line_MHz": 0.852}, "O4": {"Vzz_1e21_V_per_m2": 3.52, "asymmetry": 0.62, "Vzz_axis": "towards a neighbouring Cr", "isotope": "17O", "quadrupole_coupling_size_MHz": 2.18, "highest_NQR_line_MHz": 0.613}, "O5": {"Vzz_1e21_V_per_m2": 3.45, "asymmetry": 0.44, "Vzz_axis": "at 33° to its shortest bond (to Cr)", "isotope": "17O", "quadrupole_coupling_size_MHz": 2.14, "highest_NQR_line_MHz": 0.62}, "O6": {"Vzz_1e21_V_per_m2": 3.33, "asymmetry": 0.56, "Vzz_axis": "at 29° to its shortest bond (to Cr)", "isotope": "17O", "quadrupole_coupling_size_MHz": 2.06, "highest_NQR_line_MHz": 0.587}}}, "structure": {"cell": {"a": 8.561, "b": 6.339, "c": 7.282, "beta": 115.15}, "sites": [["Cr", "4c", 0.0002, 0, 0.2517], ["Pa", "2a", 0, 0.5598, 0], ["Pa", "2b", 0, 0.4534, 0.5], ["O", "2a", 0, 0.9163, 0], ["O", "2b", 0, 0.0908, 0.5], ["O", "4c", 0.0105, 0.7195, 0.7097], ["O", "4c", 0.0181, 0.3258, 0.221], ["O", "4c", 0.2187, 0.0527, 0.8719], ["O", "4c", 0.2258, 0.0093, 0.3599]], "relaxed_in": "r²SCAN", "starting_structure": "a calculated one from the Alexandria database"}, "ground_state": {"method": "r²SCAN", "program": "dft", "energy_above_hull_meV_per_atom": 146, "magnetic_order": "antiferromagnetic", "kind_of_order_is_decided_in_this_method": false}, "notes_on_the_results": {"notes": ["In 10²¹ V/m², Vzz comes out as +13.4 (asymmetry 0.52) at Pa1 and +19.5 (asymmetry 0.61) at Pa2. That isn't given as a value, since the f shell may be partly filled, and this calculation can't be relied on for which of its orbitals are filled.", "By Löwdin's projections, O1's p orbital along the axis of Vzz holds 1.53 electrons, and the two across it 1.64 each on average; O2's p orbital along the axis of Vzz holds 1.53 electrons, and the two across it 1.65 each on average; O3's p orbital along the axis of Vzz holds 1.52 electrons, and the two across it 1.62 each on average. These counts move charge from anions to cations, so they compare only between sites with like neighbours, and to about 0.03 electron. In our tests an imbalance of under 0.2 electron followed the gradient poorly.", "Where the asymmetry is near 1, Vzz's sign and axis say little.", "The remaining notes are on the crystal's structure and ground state.", "The crystal's relaxation began in space group C2/c with 14 atoms in the primitive cell, and didn't keep that symmetry.", "Without a U, the gap in r²SCAN of a compound with moments on an open d shell can be several times too narrow."]}, "run_times": {"this_property": ["r²SCAN single point with electric field gradients (28 atoms, 120 k-points, spin-polarised): 3.6 min on 16 vCPUs (Intel Xeon).", "r²SCAN single point (28 atoms, 120 k-points, spin-polarised): 1.9 min on 16 vCPUs (Intel Xeon).", "Together these used 88 vCPU-minutes."]}}